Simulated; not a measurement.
{"formula": "Sr2Mn2O5", "space_group": "Pbam", "property": "surface energy and band edges", "of": {"face": "(1 0 0)", "termination": "O (out of SrO), with Mn at 0.14 Å, Sr (out of SrO) at 0.43 Å and O at 1.42 Å beneath it as cut"}, "method": {"name": "r²SCAN+U (U = 1.7 eV on Mn) on a slab, with HSE06 for the band edges that are marked so", "program": "dft", "known_error": "Magnets with a gap are untested, and on ten faces of other crystals ionisation energies were on average 0.8 eV too low in r²SCAN and 0.4 eV off in HSE06, and up to 1.7 and 1.1 too low. No slab in those tests had a U."}, "notes": ["The slab was started in the crystal's magnetic order, and no other was tried at the face.", "The band edges are the crystal's own, and leave out the face's states in the gap.", "The moments are sizes, for each element's outermost atoms, however deep those lie. Each is within a sphere whose radius is about 0.4 of its atom's shortest bond, so a change in that bond at the face changes the value by that alone.", "The cut isn't flat, but goes round some atoms.", "The cut breaks 24.3 Sr–O (2.58 to 2.80 Å) and 4.9 Mn–O (1.88 Å) bonds per nm², for the two new faces together.", "The slab is bare and stoichiometric. A learned potential (PET-OMat) chose its cut and starting positions, from which r²SCAN+U relaxed it, with its middle held. A reconstruction may have been missed.", "The remaining notes are on the crystal's structure and ground state.", "In our tests on oxides, the gap in r²SCAN with a U missed measured ones by 0.5 eV on average, and was about as often too wide as too narrow.", "r²SCAN+U can choose the wrong magnetic order, or give one to a crystal that really has none."], "caution": "Some of these results are doubtful; see the notes after them.", "values": {"surface_energy_J_per_m2": 1.4, "ionisation_energy_eV": 4.26, "electron_affinity_eV": 2.3, "ionisation_energy_hse06_eV": 4.84, "electron_affinity_hse06_eV": 1.69, "gap_at_face_eV": 0.89, "filled_surface_states_above_valence_top_eV": 0.32, "empty_surface_states_below_conduction_bottom_eV": 0.76, "tensile_surface_stress_averaged_over_directions_N_per_m": 0.9, "outer_atoms_move_out_from_slab_middle_A": {"O": 0.19}, "moment_within_spheres_of_topmost_atoms_μB": {"Mn": {"least": 3.19, "greatest": 3.85}}, "their_moment_within_spheres_in_the_crystal_μB": {"Mn": 3.19}}, "structure": {"cell": {"a": 5.519, "b": 10.772, "c": 3.815}, "sites": [["Sr", "4g", 0.2106, 0.1358, 0], ["Mn", "4h", 0.237, 0.3792, 0.5], ["O", "2b", 0, 0, 0.5], ["O", "4g", 0.2112, 0.3961, 0], ["O", "4h", 0.0318, 0.7275, 0.5]], "relaxed_in": "r²SCAN+U (U = 1.7 eV on Mn)", "starting_structure": "a measured one from the Crystallography Open Database", "slab": {"atoms": 108, "thickness_A": 16.6, "surface_cell": {"a": 7.63, "b": 10.77, "gamma": 90.0}}}, "ground_state": {"method": "r²SCAN+U", "program": "dft", "energy_above_hull_meV_per_atom": 0, "magnetic_order": "antiferromagnetic"}, "notes_on_the_results": {"notes": ["In HSE06 the crystal and the slab may have their open shells in different states, so its band edges are less sure.", "In the slab's middle, the orbitals that have a U started from the crystal's own filling. Near its faces they went on from a thinner slab's, which had started from that too. The free atoms were slightly shaken. Some or all of the outer Mn ions ended in another filling than the crystal's. The outer ions' other fillings weren't searched, and one may lie lower.", "Another cut of this face gives 1.36 J/m²."]}, "run_times": {"this_property": ["The learned potential PET-OMat, first guess at the structure, which DFT may not use (36 atoms): 11 s on 4 vCPUs (AMD EPYC).", "The learned potential PET-OMat, screening and relaxations of candidate slabs, 6 runs: from 9 s (at most 96 atoms) to 7.2 min (at most 200 atoms, 8 faces) on 16 vCPUs (AMD EPYC), summing to 14 min.", "r²SCAN+U relaxation in a fixed cell, 15 runs (spin-polarised): from 72 s (36 atoms, 30 k-points, 5 steps) to 20 min (180 atoms, 6 k-points, cell with vacuum, 6 steps) on 16 vCPUs, summing to 65 min.", "r²SCAN+U single point, 20 runs (spin-polarised): from 8 s (36 atoms, 30 k-points) to 8.7 min (180 atoms, 12 k-points, cell with vacuum) on 16 vCPUs, summing to 41 min.", "r²SCAN+U single point with band energies, 5 runs (spin-polarised, cell with vacuum): from 3.1 min (108 atoms, 6 k-points, bands at 17 k-points) to 27 min (180 atoms, 12 k-points, bands at 17 k-points) on 16 vCPUs, summing to 47 min.", "r²SCAN+U single point with band energies (36 atoms, 16 k-points, bands at 1 k-point, spin-polarised): 49 s on 4 vCPUs (Intel Xeon).", "HSE06 single point with band energies (36 atoms, 16 k-points, bands at 2 k-points, spin-polarised): 98 s on 16 vCPUs (Intel Xeon).", "HSE06 single point, 2 runs (36 atoms, 6 k-points, spin-polarised, cell with vacuum): 15 to 18 min each on 16 vCPUs (AMD EPYC).", "HSE06 single point, 3 runs (spin-polarised, cell with vacuum): from 91 min (72 atoms, 6 k-points) to 4.9 h (108 atoms, 6 k-points) on 32 vCPUs, summing to 8.0 h.", "Together these used 311 vCPU-hours.", "These runs were for 5 cuts of its faces together."]}}